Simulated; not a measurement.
{"formula": "YAs", "space_group": "Fm-3m", "property": "Seebeck coefficient against doping and temperature", "of": {"carriers": "electrons"}, "method": {"name": "Boltzmann equation at a constant relaxation time, on HSE06's bands with spin–orbit coupling, as our own script fitted them to its levels and r²SCAN's", "program": "The DFT code and BoltzTraP2 26.3.1", "known_error": "In our tests on five undoped semimetals at 300 K, it had the wrong sign in two, and missed the measured coefficients by 8 to 79 μV/K, while it gave another, Fe₂VAl, a false gap of about 1 eV. In later tests with the DFT code on ScAs and WSi₂, whose bands overlap by over 1 eV, it had the right signs, and missed their small coefficients by up to 7 μV/K. Our only test on a doped crystal whose bands overlap by over 0.1 eV in r²SCAN was Cu₃SbSe₄, which is really a semiconductor, and there it missed measured coefficients by up to 370 μV/K."}, "notes": ["BoltzTraP2 interpolated the bands from 454 k-points that symmetry leaves distinct, and misses further points near the edges by about 1 meV.", "Each mass is that of one parabolic band with as many electrons and the same conductivity or Seebeck coefficient. Those are of the electrons alone, and count the undoped crystal's own among them.", "While one sign of carrier conducts, the coefficient depends on how the relaxation time changes with energy, and not on its length. The second set of values has scattering in proportion to the density of states, which in doped crystals missed measurements by more, nearly always falling short, and sometimes had the wrong sign. Among undoped semimetals it had the measured sign in CoSi, NbP, NbAs, TaAs and ScAs, but on r²SCAN's bands not in Fe₂VAl.", "Doping only moves the Fermi level in the static crystal's bands, which is crude at 10²¹ per cm³. Phonon drag and polarons are left out, and whether the crystal can be so doped or so heated isn't calculated."], "caution": "Some of these results are doubtful; see the notes after them.", "values": {"net_doping_per_cm3": [1e+18, 1e+19, 1e+20, 1e+21], "seebeck_coefficient_microvolt_per_K": {"300 K": [-12, -12, -14, -15], "600 K": [-21, -22, -25, -30], "900 K": [-26, -27, -33, -44]}, "seebeck_coefficient_with_scattering_by_density_of_states_microvolt_per_K": {"300 K": [-9, -9, -10, -8], "600 K": [-14, -14, -16, -14], "900 K": [-16, -16, -19, -20]}, "conductivity_over_relaxation_time_1e18_per_ohm_m_s": {"300 K": [53, 53, 57, 110], "600 K": [55, 55, 58, 110], "900 K": [58, 58, 61, 110]}, "undoped_seebeck_coefficient_microvolt_per_K": {"300 K": -12, "600 K": -21, "900 K": -26}, "undoped_seebeck_coefficient_with_scattering_by_density_of_states_microvolt_per_K": {"300 K": -9, "600 K": -14, "900 K": -16}, "undoped_conductivity_over_relaxation_time_1e18_per_ohm_m_s": {"300 K": 53, "600 K": 55, "900 K": 58}, "undoped_carriers_of_each_sign_per_cm3": {"300 K": 2e+20, "600 K": 2.1e+20, "900 K": 2.4e+20}, "fermi_level_above_the_conduction_band_bottom_eV": {"300 K": [0.24, 0.25, 0.28, 0.6], "600 K": [0.24, 0.24, 0.28, 0.6], "900 K": [0.24, 0.24, 0.28, 0.59]}, "conductivity_mass_in_electron_masses": {"300 K": [0.18, 0.18, 0.19, 0.26], "600 K": [0.19, 0.19, 0.2, 0.26], "900 K": [0.2, 0.2, 0.21, 0.26]}, "seebeck_mass_in_electron_masses": {"300 K": [0.48, 0.48, 0.49, 0.57], "600 K": [0.49, 0.49, 0.5, 0.58], "900 K": [0.51, 0.51, 0.51, 0.59]}, "highest_power_factor_over_relaxation_time_1e10_W_per_m_K2_s": {"300 K": 2.7, "600 K": 10, "900 K": 22}, "doping_at_that_power_factor_per_cm3": {"300 K": 1e+21, "600 K": 1e+21, "900 K": 1e+21}, "seebeck_coefficient_at_that_power_factor_microvolt_per_K": {"300 K": -15, "600 K": -30, "900 K": -44}, "overlap_of_these_bands_eV": 0.64}, "structure": {"cell": {"a": 5.825}, "sites": [["Y", "4a", 0, 0, 0], ["As", "4b", 0.5, 0.5, 0.5]], "relaxed_in": "r²SCAN", "starting_structure": "a measured one from the Crystallography Open Database"}, "ground_state": {"method": "r²SCAN", "program": "dft", "energy_above_hull_meV_per_atom": 0, "magnetic_order": "none"}, "notes_on_the_results": {"notes": ["The bands are r²SCAN's, corrected by a fit to HSE06's own levels at 58 k-points. Near the edges the fit misses a point that is left out of it by about 1 meV, on average.", "The bands have an overlap of 0.64 eV, against an overlap of 0.68 eV in r²SCAN with spin–orbit coupling. A narrow gap or an overlap can change much with the method, and these results with it.", "Within 0.3 eV of their bottom, the conduction bands have minima at X (3 valleys). Valleys with a barrier of under 15 meV between them count as one.", "If the real crystal has a gap, even HSE06 may leave it too narrow or closed, since the structure was relaxed without one, which can move the bonds that set it.", "The undoped crystal's own electrons and holes change the coefficient by 10 μV/K or more up to 10²⁰ per cm³ at 300 K, up to 10²⁰ at 600 K and up to 10²⁰ at 900 K, and the second set's often at heavier doping and lower temperature too. Those values hang on the overlap, and on giving electrons and holes the same relaxation time.", "The undoped values hang on the overlap, and the coefficient above all on the assumption that electrons and holes have the same relaxation time.", "The highest power factor is sought among the dopings of 10¹⁷ to 10²¹ per cm³ that give the coefficient the carriers' own sign, and leave the Fermi level within 0.5 eV of the overlap. At 300, 600 and 900 K it is still rising at one of those limits. At 300, 600 and 900 K its coefficient is under 100 μV/K in size, so the carriers' own conduction of heat would leave a poor thermoelectric."]}, "run_times": {"this_property": ["r²SCAN+SOC single point with band energies, 6 runs (2 atoms, 1,024 k-points): from 5 s (bands at 35 k-points) to 14 s (bands at 241 k-points) on 4 vCPUs (AMD EPYC), summing to 50 s.", "Gaussian-process model of a hybrid's correction to the bands, 3 runs: 2 s each on 4 vCPUs (AMD EPYC), summing to 6 s.", "HSE06+SOC single point with band energies, 2 runs (2 atoms, 5×5×5 k-mesh, light settings): 93 s (bands at 20 k-points) and 1.9 min (bands at 28 k-points) on 16 vCPUs (AMD EPYC).", "BoltzTraP2, band interpolation and Boltzmann transport (2 atoms, 4 bands, 454 irreducible k-points): 33 s on 4 vCPUs (AMD EPYC).", "BoltzTraP2, band interpolation and search for valleys (2 atoms, 4 bands, 454 irreducible k-points): 37 s on 4 vCPUs (AMD EPYC).", "Together these used 64 vCPU-minutes."]}}